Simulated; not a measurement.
{"formula": "MgMnGaO4", "space_group": "P4_122", "property": "band gap", "method": {"name": "HSE06, without phonons or spin–orbit coupling", "program": "dft", "known_error": "In our tests on 44 magnetic insulators of 3d metals, HSE06 missed the measured gap, mostly an edge of absorption, by 0.7 eV on average, and was usually too wide."}, "notes": ["Whether the gap is direct is judged in the zone of the magnetic cell, which is twice as large as the crystal's primitive cell and folds its bands.", "Excitations within a partly filled d shell can absorb light far below this gap.", "The remaining notes are on the crystal's structure and ground state.", "r²SCAN+U can choose the wrong magnetic order, or give one to a crystal that really has none."], "caution": "The crystal's structure or ground state is in some doubt; see the notes after the results.", "values": {"band_gap_eV": 2.97, "gap_type": "indirect", "least_direct_gap_eV": 3.04, "sizes_of_the_largest_moments_within_atomic_spheres_μB": {"Mn": 3.36}}, "structure": {"cell": {"a": 5.77, "c": 8.703}, "sites": [["Mg", "4a", 0, 0.2451, 0], ["Mn", "4b", 0.5, 0.2436, 0], ["Ga", "4c", 0.2568, 0.2568, 0.375], ["O", "8d", 0.0077, 0.2583, 0.752], ["O", "8d", 0.2587, 0.4802, 0.0008]], "relaxed_in": "r²SCAN+U (U = 1.7 eV on Mn)", "starting_structure": "a calculated one from the Open Quantum Materials Database"}, "ground_state": {"method": "r²SCAN+U", "program": "dft", "energy_above_hull_meV_per_atom": 10, "band_gap_eV": 1.47, "magnetic_order": "antiferromagnetic"}, "notes_on_the_results": {"notes": ["The remaining notes are on the crystal's structure and ground state.", "In rougher runs, whose k-points may differ, another magnetic order lies only 1.9 meV per Mn above the one that is given, and has a gap in r²SCAN+U that is about 0.5 eV narrower."]}, "run_times": {"this_property": ["HSE06 single point with band energies (56 atoms, 8 k-points, bands at 5 k-points, spin-polarised): 74 s on 32 vCPUs (AMD EPYC)."]}}